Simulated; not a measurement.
{"step": "Co(tmeda)Cl2* + AlI2* → Co(tmeda)Cl* + AlClI2*", "abbreviations": {"tmeda": "tetramethylethylenediamine, C6H16N2"}, "face": "CoAl(110)", "about": "Part of a network of reactions for the thermal atomic layer deposition of CoAl on itself. The slab was cut from the crystal at rev-vdW-DF2's lattice (a = 2.839 Å), and is 6.2 Å thick, with its lowest 50% of atoms held and Al and Co outermost. It's the face that NiAl and RhAl have lowest in rev-vdW-DF2, and its surface energy is 5% above that of CoAl's own lowest, (210), at the middle of the film's range of chemical potentials. In rev-vdW-DF2's tests of this slab with Cl, CO and an adatom, a finer k-mesh than the energies' moved an energy of adsorption by up to 0.02 eV (0.8%), a wider cell (where the site was the same) by 0.006 eV (0.3%), and more held layers by 0.04 eV (1.9%), where the percentages are of those energies' mean size. The clean slab has no moment in rev-vdW-DF2, but r²SCAN+rVV10 has a magnetic state that is 41 meV an atom lower, which isn't used.", "method": "Plane-wave PAW DFT in our DFT code. rev-vdW-DF2 made the structures and vibrations, from starts that learned potentials proposed, and r²SCAN+rVV10, optB88-vdW and RPBE are single points on those structures. optB88-vdW is close kin to rev-vdW-DF2, so their agreement shows little, and RPBE has no dispersion, so it binds large fragments too weakly. A star marks what is adsorbed. Each fragment is alone in its cell on a clean face, where a film that grows is crowded and rough. Energies are electronic, with no zero-point energy unless they say so. The slab is Al56Co56, with its lowest 56 atoms held, in a cell of 1.60 nm² by 25 Å, with a dipole correction. Its k-mesh is 2×2 shifted for structures and 2×2 shifted for energies, which are extrapolated from a Gaussian smearing of 0.2 eV. Each energy had a search for lower electronic states. rev-vdW-DF2's also tested for a magnet, and the other methods have spin only where it found one. Wavenumbers are with the slab held still, so by the reduced mass the stretch of a bond to one of its atoms is too low, by up to about half where that atom is much the lighter. Reactants and products are each at their lowest found, and apart, from runs that aren't among those timed here. For a metal complex that any cycle doses, a whole silane, H2, O2, O3 and N2O, that is only among the forms in which it lands from the gas. Atoms count as bonded within 1.22 times the sum of their covalent radii plus 0.1 Å, and hollows of different stacking aren't told apart.", "search": "The learned potential PET-MAD began 18 scans and 40 guesses with the bonds half made, and refined the lowest, which it also tried at 24 other places. Another learned potential climbed from 32 copies of the lowest tops. DFT tried 3 of the lowest paths, and a lower one may exist. Moves between sites and conformers are taken to be faster than the step. One calculator jumped between all these structures, which is the likely cause of any warning on its trajectory's energy.", "known_errors": ["Against 15 barriers of small molecules on Ru, Rh, Ir and NiAl, derived from measurements (three are those of functionals that match molecular beams, one of them RPBE), the mean absolute error was 0.41 eV (46% of the mean size) in rev-vdW-DF2, 0.50 (55%) in r²SCAN+rVV10, 0.35 (39%) in optB88-vdW and 0.16 (18%) in RPBE. On average rev-vdW-DF2 put the 7 from the gas 0.56 eV (77%) too low, the 5 splittings on the surface 0.29 eV (31%) too low and the 3 recombinations 0.28 eV (22%) too high. In rev-vdW-DF2, 29 differences between them of over 0.2 eV (0.87 on average) were 58% off, and 86% had the right sign. So rev-vdW-DF2 missed our pass mark (0.2 eV and 25%, with differences under 50% off and 85% right in sign). RPBE met it. Trends between faces are barely tested. No measured case had a halogen, a precursor or a large ligand, or was on Mo or a silicide.", "In all 26 whole reactions that were checked against tabulated enthalpies (of metal halides, carbonyls and RuO₄), all four methods put the way from the gaseous precursor to the film too far uphill, by a mean 1.6 to 1.9 eV a molecule (47% to 57% of the mean size). Their spread doesn't show this error, and how it's shared among the steps is unknown.", "A random 162 steps were searched again on PET-MAD alone, about three times as hard and from another seed. In rev-vdW-DF2 its top was over 0.1 eV lower (about 14% of a typical barrier) in 24, and that much higher in 11. Only 10 of the lower ones were converged saddles that lead to the products, and those were at most 0.5 eV lower.", "As a test of the program alone, VASP made r²SCAN+rVV10 single points on the same structures for 1099 steps of smaller fragments without spin. Its barriers differed from our DFT code's by a mean 0.004 eV (0.6% of their mean size), and by at most 0.03."], "outcome": "The top is a saddle that was converged on DFT's forces, with a negative curvature along its mode. DFT relaxations from its two sides gave the structures before and after it. Those could stop at 0.05 eV/Å, so either may be a shelf and no true minimum.", "top_above_the_reactants_eV": {"rev-vdW-DF2": 0.93, "optB88-vdW": 0.82, "RPBE": 1.22}, "reaction_energy_eV": {"rev-vdW-DF2": -1.16, "optB88-vdW": -1.09, "RPBE": -0.96, "signs": "agree"}, "rates": {"about": "By transition-state theory, at kT/h over the highest in free energy of the top and the two sides, with no tunnelling, diffusion or count of equivalent paths. Where two fragments meet, a constant is per site, and is to be multiplied by both coverages. The adsorbate's atoms vibrate harmonically on a rigid slab, with imaginary modes and those under 50 cm⁻¹ raised to that, which understates the entropy of what is loosely bound.", "°C": [200, 300, 400], "forward": {"rev-vdW-DF2_zero_point_change_to_the_top_eV": 0.03, "rev-vdW-DF2_prefactor_over_the_top_at_300_°C_per_s": "2.1e+12", "log10_rate_constant_per_s": {"rev-vdW-DF2": [2.1, 3.9, 5.1], "r²SCAN+rVV10": [2.2, 3.9, 5.2], "optB88-vdW": [3.3, 4.9, 6.0], "RPBE": [-1.0, 1.3, 2.9], "range": [4.3, 3.6, 3.1], "range_without_RPBE": [1.2, 1.0, 0.9]}}, "backward": {"rev-vdW-DF2_zero_point_change_to_the_top_eV": 0.02, "rev-vdW-DF2_prefactor_over_the_top_at_300_°C_per_s": "3.6e+12", "log10_rate_constant_per_s": {"rev-vdW-DF2": [-9.9, -6.0, -3.2], "r²SCAN+rVV10": [-10.9, -6.9, -4.0], "optB88-vdW": [-8.0, -4.4, -1.9], "RPBE": [-10.9, -6.8, -4.0], "range": [2.9, 2.5, 2.1], "range_without_RPBE": [2.9, 2.5, 2.1]}}}, "in_rev-vdW-DF2": {"apart": {"Co(tmeda)Cl2*": "Co to 1 Al and 1 Co; Cl to 2 Al and 1 Co; Cl to 1 Co", "AlI2*": "Al to 2 Al and 2 Co; I to 2 Al and 2 Co", "AlClI2*": "Al to 2 Al and 2 Co; I to 2 Al and 2 Co (×2)", "Co(tmeda)Cl*": "Co to 2 Al and 1 Co; Cl to 1 Co"}, "along_the_path": {"before": {"eV_against_the_top_on_the_structures_mesh": -0.22, "parting_Co1–Cl26_Å": 2.21, "forming_Cl26–Al28_Å": 3.58, "bonded": "Co to 1 Al; Cl to 1 Co (×2); Al to 3 Al and 1 Co; I to 1 Co (×2)"}, "top": {"eV_against_the_top_on_the_structures_mesh": 0.0, "parting_Co1–Cl26_Å": 2.25, "forming_Cl26–Al28_Å": 2.49, "bonded": "Cl to 1 Co; Al to 2 Al and 1 Co; I to 1 Co (×2)"}, "after": {"eV_against_the_top_on_the_structures_mesh": -2.24, "parting_Co1–Cl26_Å": 5.87, "forming_Cl26–Al28_Å": 2.15, "bonded": "Co to 1 Al and 1 Co; Cl to 1 Co; Al to 2 Al and 1 Co; I to 1 Co; I to 2 Al and 2 Co"}}, "at_the_top": {"bonds_to_the_slab_Å": {"Cl27–Co(s)": [2.28], "Al28–Co(s)": [2.22], "Al28–Al(s)": [2.94, 3.03], "I29–Co(s)": [2.78], "I30–Co(s)": [2.77]}, "own_bonds_Å": {"Co1–N6": 2.05, "C2–N6": 1.49, "N6–C7": 1.49, "N6–C11": 1.5, "C11–C14": 1.5, "Co1–N17": 2.03, "C14–N17": 1.49, "N17–C18": 1.49, "N17–C22": 1.48, "Co1–Cl26": 2.25, "Co1–Cl27": 2.2, "Cl26–Al28": 2.49, "Al28–I29": 2.76, "Al28–I30": 2.72}, "bader_charge_e": 0.14, "bader_charges_e": {"Co1": 0.64, "C2": 0.29, "N6": -0.91, "C7": 0.26, "C11": 0.29, "C14": 0.3, "C18": 0.28, "C22": 0.28, "Cl26": -0.73, "Cl27": -0.55, "Al28": 1.7, "I29": -0.56, "I30": -0.58}, "work_function_eV": {"clean": 5.01, "with_it": 3.43}, "d_band_centre_of_the_bonded_atoms_when_clean_eV": -0.72, "moment_of_the_cell_μB": 0.08, "largest_move_of_a_slab_atom_Å": 0.15, "wavenumbers_cm-1": "66i 34 35 37 41 43 50 53 56 65 69 83 91 112 148 156 177 192 209 222 227 230 235 243 263 276 287 300 309 317 325 330 381 414 437 454 487 498 595 760 787 920 932 966 974 988 1025 1047 1073 1077 1099 1142 1166 1183 1209 1217 1255 1267 1330 1367 1380 1381 1406 1410 1417 1420 1423 1428 1438 1439 1442 1446 1452 1468 2887 2901 2904 2909 2915 2940 2971 2981 2987 3005 3009 3021 3025 3040 3060 3064", "structure_Å": "Co1 0.00 0.00 2.98; C2 2.30 0.31 4.78; H3 2.81 1.00 4.09; H4 1.57 0.88 5.37; H5 3.05 -0.15 5.45; N6 1.60 -0.75 4.00; C7 2.61 -1.42 3.14; H8 2.15 -2.26 2.60; H9 3.00 -0.71 2.40; H10 3.45 -1.78 3.76; C11 1.08 -1.76 4.97; H12 0.79 -1.24 5.89; H13 1.87 -2.49 5.22; C14 -0.11 -2.45 4.35; H15 -0.57 -3.16 5.06; H16 0.17 -3.00 3.44; N17 -1.09 -1.40 3.95; C18 -1.67 -0.74 5.15; H19 -0.94 -0.08 5.63; H20 -2.02 -1.51 5.87; H21 -2.53 -0.13 4.84; C22 -2.21 -2.09 3.25; H23 -2.89 -1.35 2.80; H24 -1.80 -2.73 2.46; H25 -2.77 -2.72 3.96; Cl26 -1.91 1.11 2.54; Cl27 1.19 1.68 2.19; Al28 -3.21 3.15 1.92; I29 -5.60 1.99 2.71; I30 -1.38 4.99 2.71; Co(s) 1.11 1.78 -0.08; Al(s) -1.21 2.58 -0.15; Al(s) -3.51 0.93 -0.12; Co(s) -3.51 3.40 -0.26; Co(s) -5.81 1.78 -0.05; Co(s) -1.20 5.04 -0.05"}}, "notes": ["Whatever has over nine atoms other than H is in a wider cell than the rest. Each energy is taken against its own cell's clean slab.", "Past the top further bonds part, to give Co(tmeda)Cl* + AlClI* + I*, so the path doesn't end at the equation's products, and any backward rate follows only from detailed balance."], "doubts": ["Some of these results are doubtful; see the notes after them."], "notes_on_the_results": {"doubts": ["Co(tmeda)Cl2* has a moment, but r²SCAN+rVV10 would make the whole slab a magnet. So that method ran without spin, and its energy includes rev-vdW-DF2's change with spin, of -0.65 eV.", "Co(tmeda)Cl2* has a moment in RPBE that differs from rev-vdW-DF2's by over 2 μB, so that energy may include the slab's own magnetism.", "AlI2* is 0.52 eV higher in rev-vdW-DF2 in the lowest pose found with no bond past the usual limit.", "Co(tmeda)Cl* has a moment, but r²SCAN+rVV10 would make the whole slab a magnet. So that method ran without spin, and its energy includes rev-vdW-DF2's change with spin, of -0.22 eV.", "The top has a moment, but r²SCAN+rVV10 would make the whole slab a magnet. So that method ran without spin, and its energy includes rev-vdW-DF2's change with spin, of -0.00 eV."]}, "run_times": ["a search for a fragment's poses with the learned potential PET-MAD (139 atoms): 1,098 s on 16 vCPUs (AMD EPYC).", "a search for a step's saddles with the learned potential PET-MAD (142 atoms): 5,751 s on 16 vCPUs (Intel Xeon).", "rev-vdW-DF2 search for a saddle and its ends in our DFT code, with the learned potential PET-MAD choosing the steps (142 atoms): 14,930 s on 16 vCPUs (AMD EPYC).", "rev-vdW-DF2 relaxation of a slab in our DFT code (112 atoms): 90 s on 16 vCPUs (AMD EPYC).", "rev-vdW-DF2 single point on a slab in our DFT code, with a search for lower electronic states, 4 runs (112 to 142 atoms): 39 to 1,613 s each on 16 vCPUs (AMD EPYC, Intel Xeon).", "r²SCAN+rVV10 single point on a slab in our DFT code, with a search for lower electronic states, 2 runs (112 to 142 atoms): 178 to 229 s each on 16 vCPUs (AMD EPYC).", "optB88-vdW single point on a slab in our DFT code, with a search for lower electronic states, 2 runs (112 to 142 atoms): 59 to 2,936 s each on 16 vCPUs (AMD EPYC).", "RPBE single point on a slab in our DFT code, with a search for lower electronic states, 2 runs (112 to 142 atoms): 37 to 3,365 s each on 16 vCPUs (AMD EPYC, Intel Xeon).", "searches for saddles and their ends with a learned potential, and not DFT (142 atoms): 52 s on one shared H100.", "rev-vdW-DF2 force constants of an adsorbate by finite differences in our DFT code, 5 runs (142 atoms): 1,978 to 5,751 s each on 16 vCPUs (AMD EPYC, Intel Xeon)."]}